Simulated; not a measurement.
{"step": "Si–H → H in one of that atom's back bonds", "site": "a dangling bond on Si, backed by two Si and one O", "place": "0.6 Å into the Si from interface 1, the upper (001) face of Si under Al₂O₃", "stack": "Al₂O₃ on Si(001)", "series": ["H that leaves one passivated site, to end in a back bond (at H114, a dangling bond on Si, backed by two Si and one O) in a stack of Al₂O₃ on Si(001), by the charge", "the step X–H → H in one of that atom's back bonds (X is the site's own atom), at the dangling bonds in a stack of Al₂O₃ on Si(001)"], "model": "The clean cell has 255 atoms and is 10.9 × 10.9 Å in the plane. It repeats 17 Å of Si and 15 Å of amorphous Al₂O₃, with no vacuum. The cell is a periodic stack of 17 Å of Si(001), at its own r²SCAN lattice in the plane, and 15 Å of amorphous Al₂O₃, of about 3.2 g/cm³. The channel's two faces have 24 Si–O and 4 Si–H bonds, and 2 Si–Si between their own atoms. The film has just enough oxygen to close every shell. The learned potentials NEP89 and PET-MAD melted the film and cooled it over about 110 ps, with restraints that kept the faces' chosen bonds, the layers and a small dipole, and kept it from crystallising. It was chosen from several such quenches for a clean gap and a weak field in the channel, in r²SCAN. r²SCAN made and undid 12 defects in it, to let it settle, and relaxed its atoms and its period. A real interface has many local structures, and this is only one model. The disorder of so small a cell leaves a built-in field of about 0.7 V/nm in the film, in HSE06, which shifts its levels with depth.", "method": "Plane-wave PAW DFT in our DFT code, with waves that fade out about a cutoff of 510 eV and end at 561, the one k-point (¼, ¼, ¼) and 0.01 eV of Gaussian smearing. A model of springs sketched routes for this step, with its possible partners and the sides from which they meet. A learned potential followed those, and proposed 2 routes. The meta-GGA r²SCAN took a single point at each one's top, and relaxed the ends of each, with all atoms free in a fixed lattice. It ran a climbing-image nudged elastic band of five inner images on 2 of them, and the one with about the lowest top is given, with a preference for the named bonds and for low ends. The screened hybrid HSE06 then relaxed that route's ends and band again. The values in the double range-separated hybrid HISS are single points on HSE06's structures. The values in the GGA RPBE are single points on r²SCAN's structures. The periodic images of each stage's fitted dipole are removed by this study's own model of layered dielectrics. Every functional's start, top and end were solved with a search for lower electronic states. This is one step at one site of one model, and another mechanism can be lower. The energies have no vibrations, tunnelling or temperature.", "known_errors": "Against 10 measured activation energies of H₂'s reaction with dangling bonds and of the H's loss, with zero-point terms, HSE06 was 0.35 eV off on average (16% of their size). That missed our marks, but beat predicting no change between like cases. The others' mean misses were: HISS 0.36 eV (17%), r²SCAN 0.39 eV (18%). At the Si and Ge of a channel, its barriers counted from H₂ in the gas were on average 0.33 eV too low (21%), and its energies to free an H atom 0.48 eV too high (18%). Some of the measured barriers count from H₂ dissolved in the oxide, which could move that first error by 0.1 eV (6%) either way. Those are all in Si, SiGe, SiC or SiO₂, and no other material's, passivant's or step's energy was checked. In 162 cases drawn at random, a wider search from another seed found a top over 0.1 eV lower in r²SCAN for 11, by up to 1.05 eV (65% of its barrier). In 124 cases, VASP's r²SCAN barrier on the same structures differed by 0.01 eV on average (0.9%).", "conventions": "The reaction energy is the end's less the start's. Each is this route's own local minimum, with the reactants or the products side by side, and their lowest form can lie well under it. Atoms keep their numbers in the clean stack, but for added ones and the site's own H, which follow those, and z runs across the layers. Each near atom is given in one periodic image, so a bond may cross the cell's edge. An IAO charge is an atom's charge in our DFT code's intrinsic atomic orbitals.", "bonds_in_HSE06": {"broken": ["Si92–Si103"], "formed": ["Si92–H256"]}, "barrier_eV": {"HSE06": 2.06, "HISS": 2.28, "r²SCAN": 1.98, "RPBE": 1.87}, "reverse_barrier_eV": {"HSE06": 0.08, "HISS": 0.11, "r²SCAN": 0.04, "RPBE": 0.03}, "reaction_energy_eV": {"HSE06": 1.98, "HISS": 2.16, "r²SCAN": 1.94, "RPBE": 1.84}, "agreement_of_the_functionals": {"spread_of_the_barrier": "0.41 eV, or 20% of HSE06's barrier", "all_give_the_reaction_energy_one_sign": true}, "paths": {"HSE06": {"distance_along_it_angstrom": [0.0, 0.38, 0.73, 1.05, 1.41, 1.81, 2.36], "uncorrected_energy_eV": [0.0, 0.05, 0.28, 0.78, 1.66, 2.06, 1.99], "lengths_angstrom": {"Si92–Si103": [2.33, 2.32, 2.32, 2.37, 2.58, 2.84, 3.09], "Si92–H256": [3.08, 2.95, 2.67, 2.35, 2.07, 1.8, 1.6]}}, "r²SCAN": {"distance_along_it_angstrom": [0.0, 0.34, 0.67, 1.07, 1.43, 1.81, 2.28], "uncorrected_energy_eV": [0.0, 0.04, 0.23, 0.84, 1.68, 1.98, 1.94], "lengths_angstrom": {"Si92–Si103": [2.33, 2.32, 2.32, 2.39, 2.62, 2.86, 3.06], "Si92–H256": [3.07, 2.96, 2.71, 2.33, 2.06, 1.8, 1.63]}}}, "hydrogen's_vibrations_in_r²SCAN": {"moving_atoms_with_all_others_held": ["H256"], "harmonic_modes_per_cm": {"start": [630, 784, 2224], "top": [354, 741, 1751], "end": [655, 925, 1575]}, "note": "The top's unstable mode needs atoms that are held here, so it isn't among these, and the top's zero-point term keeps a mode too many.", "zero_point_energy_to_add_eV": {"barrier": {"H": -0.049, "D": -0.035}, "reverse_barrier": {"H": -0.019, "D": -0.014}, "reaction_energy": {"H": -0.03, "D": -0.021}}}, "rates": {"about": "Estimates as (kT/h) exp(−barrier/kT), with any zero-point term above, and with no entropy or tunnelling. They are for atoms that already lie as at that end, so the supply of a reactant isn't in them. A barrier under 0.15 eV has none, nor has a path with no top between its ends, or an end that is held or that lies over a dip. The isotope ratio is from the harmonic partition functions of the modes above. An error of 0.1 eV is a factor of 18 at 125 °C, and of 6 at 400 °C.", "forward at 125 °C": {"log10_per_second": {"HSE06": -12.5, "HISS": -15.3, "r²SCAN": -11.5, "RPBE": -10.1}, "spread_in_decades": 5.2, "rate_over_that_with_D_for_every_moving_H": 1.4}, "forward at 400 °C": {"log10_per_second": {"HSE06": -1.9, "HISS": -3.6, "r²SCAN": -1.3, "RPBE": -0.5}, "spread_in_decades": 3.1, "rate_over_that_with_D_for_every_moving_H": 1.2}}, "electrons_in_HSE06": {"gap of Si, eV": 1.13, "start": {"iao_charges": {"H256": -0.09, "Si103": 0.66, "Si92": -0.16}}, "top": {"iao_charges": {"H256": -0.06, "Si103": 0.56, "Si92": -0.05}, "localised orbitals over the valence edge of Si": [{"eV": 0.07, "spin": "both", "filling": 1.0, "largest_shares": {"Si103": 0.26, "Si92": 0.12, "H256": 0.09, "Si93": 0.07}}]}, "end": {"iao_charges": {"H256": -0.1, "Si103": 0.59, "Si92": 0.06}, "localised orbitals over the valence edge of Si": [{"eV": -0.12, "spin": "both", "filling": 1.0, "largest_shares": {"Si103": 0.24, "Si93": 0.13, "H256": 0.05, "O106": 0.05}}]}}, "ends_in_HSE06": {"start": [{"atom": "H256", "bonds_angstrom": {"Si103": 1.475}}, {"atom": "Si103", "bonds_angstrom": {"H256": 1.475, "O106": 1.66, "Si92": 2.329, "Si93": 2.333}, "bond_angles_degrees": [105.9, 106.8, 107.6, 110.3, 112.0, 114.2]}, {"atom": "Si92", "bonds_angstrom": {"Si87": 2.312, "Si100": 2.318, "Si103": 2.329, "Si84": 2.333}, "bond_angles_degrees": [101.0, 105.1, 107.9, 110.8, 114.5, 117.4]}], "end": [{"atom": "H256", "bonds_angstrom": {"Si92": 1.602, "Si103": 1.684}, "bond_angles_degrees": [139.9]}, {"atom": "Si103", "bonds_angstrom": {"O106": 1.634, "H256": 1.684, "Si93": 2.399}, "bond_angles_degrees": [102.4, 103.6, 103.8]}, {"atom": "Si92", "bonds_angstrom": {"H256": 1.602, "Si100": 2.314, "Si84": 2.317, "Si87": 2.324}, "bond_angles_degrees": [86.8, 108.8, 109.4, 112.6, 114.3, 120.0]}]}, "near_atoms_in_HSE06_angstrom": {"start": {"H256": [0.42, -0.9, 0.87], "Si103": [1.2, -0.34, -0.26], "Si92": [-0.35, 0.72, -1.64], "O106": [2.35, 0.67, 0.38], "Si100": [-1.82, 1.88, -0.29], "O111": [-0.91, 2.46, 0.9], "O105": [-2.93, 0.77, 0.24], "O225": [0.93, 1.35, 2.72], "Al137": [-0.77, 2.01, 2.56], "Si93": [2.33, -2.05, -1.37], "Si84": [-1.68, -0.73, -2.89], "O233": [0.91, -1.55, 2.93], "Al170": [1.76, -0.1, 3.16], "Si87": [1.03, 2.17, -2.8], "O238": [-2.0, -1.58, 2.71], "Si104": [3.48, 1.86, 0.12], "Al219": [-0.6, -1.83, 3.69], "O144": [3.42, -0.64, 2.97], "Si88": [3.78, -0.68, -2.68], "Si79": [2.4, 0.72, -4.05], "Si102": [3.46, -3.52, 0.14], "O113": [3.78, -2.9, 1.57], "Si75": [-3.12, 0.68, -4.12], "Si76": [-0.32, 3.44, -4.23]}, "top, those over 0.1 Å from the start": {"H256": [0.0, 0.0, 0.0], "Si103": [1.45, -0.51, 0.2], "O106": [2.48, 0.76, 0.31], "Si104": [3.59, 1.95, 0.09]}, "end, those over 0.1 Å from the start": {"H256": [0.09, 0.04, -0.36], "Si103": [1.54, -0.49, 0.31], "Si92": [-0.46, 0.76, -1.68], "O106": [2.54, 0.79, 0.16], "O233": [0.87, -1.63, 3.02], "Al170": [1.68, -0.14, 3.07], "Si104": [3.64, 2.0, 0.06]}}, "other_routes_in_r²SCAN": ["Its top lies 0.05 eV under the given one's."], "run_times": ["r²SCAN relaxation in our DFT code (255 atoms): 63 s on 16 vCPUs (AMD EPYC).", "r²SCAN single point with a search for lower states in our DFT code, 4 runs (255 atoms): 123 to 609 s each on 16 vCPUs (AMD EPYC, Intel Xeon).", "sketches of the reaction's routes from a model of springs: 3 s on 2 vCPUs (Intel Xeon).", "searches for saddles and their ends with a learned potential, and not DFT (255 atoms): 9 s on one shared H100.", "r²SCAN single point in our DFT code, 2 runs (255 atoms): 34 to 64 s each on 16 vCPUs (AMD EPYC, Intel Xeon 6975P-C).", "r²SCAN relaxation of a reaction's end in our DFT code, 4 runs (255 atoms): 50 to 206 s each on 16 vCPUs (AMD EPYC, AMD EPYC 9755, Intel Xeon).", "r²SCAN elastic band in our DFT code, 2 runs (255 atoms): 443 to 540 s each on 16 vCPUs (AMD EPYC).", "HSE06 relaxation in our DFT code (255 atoms): 289 s on 16 vCPUs (AMD EPYC).", "HSE06 single point with a search for lower states in our DFT code (255 atoms): 433 s on 32 vCPUs (AMD EPYC).", "HSE06 relaxation of a reaction's end in our DFT code (255 atoms): 256 s on 16 vCPUs (Intel Xeon).", "HSE06 relaxation of a reaction's end in our DFT code (255 atoms): 17 s on one H100.", "HSE06 elastic band in our DFT code (255 atoms): 77 s on one H100.", "HSE06 single point with a search for lower states in our DFT code, 3 runs (255 atoms): 32 to 33 s each on one H100.", "HISS single point with a search for lower states in our DFT code, 3 runs (255 atoms): 48 s each on one H100.", "HISS single point with a search for lower states in our DFT code (255 atoms): 512 s on 32 vCPUs (AMD EPYC).", "RPBE single point with a search for lower states in our DFT code, 4 runs (255 atoms): 220 to 545 s each on 16 vCPUs (Intel Xeon).", "r²SCAN displacements of hydrogen in our DFT code, 3 runs (255 atoms): 134 to 351 s each on 16 vCPUs (AMD EPYC, AMD EPYC 9755, Intel Xeon)."]}